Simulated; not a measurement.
{"formula": "Sc6PtP2Se3", "space_group": "C2/m", "property": "relaxed structure and formation energy", "method": {"name": "r²SCAN", "program": "dft", "known_error": "On compounds other than oxides and halides in our tests, it missed measured formation enthalpies by 0.06 eV per atom and volumes by 1.6% on average. Its competing phases and elements may have used any of our builds. Put on one zero, their energies agreed within 0.13 meV per atom in nine of ten, but about one magnetic run in fifty ended in another state."}, "notes": ["A learned potential took the relaxation's first steps, and DFT finished it. No distortion of lower symmetry was looked for, except any that an order of spins or orbitals brings, so the crystal may be unstable against one.", "The values with spin–orbit coupling rest on a further run, with no atom moved. All the others leave it out.", "The hull is built from a list of measured and predicted phases of these elements, in the same method. Most of those were relaxed by a learned potential and then loosely by DFT, which in a few left the potential's cell as it was.", "In our tests the cohesive energies of 22 transition metals missed by 0.4 eV per atom on average, and a compound carries its elements' errors in proportion.", "The states at the Fermi level are averaged over about 0.1 eV.", "A label such as Sc1 counts that element's sites, in the structure's order.", "Our list of phases has no other structure of this formula, so none was compared."], "values": {"formation_energy_eV_per_atom": -1.703, "energy_above_hull_meV_per_atom": 66, "cohesive_energy_eV_per_atom": 5.39, "band_gap_eV": 0.0, "states_at_fermi_level_per_eV_per_atom": 0.51, "unenhanced_sommerfeld_coefficient_mJ_per_K2_per_mol_of_atoms": 1.21, "density_g_per_cm3": 5.3, "volume_Å3_per_atom": 19.94, "magnetic_order": "none", "formation_energy_with_spin_orbit_eV_per_atom": -1.701, "band_gap_with_spin_orbit_eV": 0.0, "states_at_fermi_level_with_spin_orbit_per_eV_per_atom": 0.54, "dimensions_of_bonding": 3, "is_polar": false, "nearest_neighbours_Å": {"Sc–P": 2.62, "Sc–Pt": 2.65, "Sc–Se": 2.73}, "neighbours": {"Sc1": "2 P at 2.63 Å, 1 Pt at 2.70 Å, 3 Se (1 at 2.73 and 2 at 2.80 Å) and 9 Sc at 3.63 to 3.90 Å", "Sc2": "3 P at 2.62 Å, 3 Se (2 at 2.78 and 1 at 2.82 Å) and 3 Sc (2 at 3.60 and 1 at 3.63 Å) [ScP₃Se₃ octahedron, angles 86 to 93°]", "Sc3": "1 P at 2.65 Å, 2 Pt at 2.65 Å, 3 Se (2 at 2.77 and 1 at 2.83 Å) and 9 Sc at 3.67 to 3.90 Å", "Pt": "6 Sc (4 at 2.65 and 2 at 2.70 Å) [octahedron, angles 87 to 93°]", "P": "6 Sc (3 at 2.62, 2 at 2.63 and 1 at 2.65 Å)", "Se1 and Se2": "6 Sc at 2.73 to 2.83 Å"}, "shortest_distances_of_other_pairs_Å": {"Pt–Pt": 3.79}, "lowest_mixture_of_other_formulas": [{"formula": "Sc2PSe", "space_group": "P6_3/mmc", "share_of_atoms": 0.583, "formation_energy_eV_per_atom": -1.861, "structure_is_by_analogy": true}, {"formula": "Sc6PSe5", "space_group": "C2/m", "share_of_atoms": 0.25, "formation_energy_eV_per_atom": -1.851, "structure_is_from": "Alexandria"}, {"formula": "ScPt", "space_group": "Cmcm", "share_of_atoms": 0.167, "formation_energy_eV_per_atom": -1.32, "structure_is_from": "OQMD"}], "energy_above_that_mixture_meV_per_atom": 66}, "structure": {"cell": {"a": 16.805, "b": 3.792, "c": 7.728, "beta": 103.66}, "sites": [["Sc", "4i", 0.1655, 0, 0.0978], ["Sc", "4i", 0.1726, 0, 0.5716], ["Sc", "4i", 0.4947, 0, 0.7577], ["Pt", "2a", 0, 0, 0], ["P", "4i", 0.3327, 0, 0.6646], ["Se", "2c", 0, 0, 0.5], ["Se", "4i", 0.3324, 0, 0.168]], "relaxed_in": "r²SCAN", "before_relaxation": {"source": "a calculated one from the Alexandria database", "space_group": "C2/m", "cell": {"a": 16.813, "b": 3.8, "c": 7.742, "beta": 103.6}, "sites": [["Sc", "4i", 0.167, 0, 0.1006], ["Sc", "4i", 0.1728, 0, 0.5716], ["Sc", "4i", 0.4941, 0, 0.7551], ["Pt", "2a", 0, 0, 0], ["P", "4i", 0.3327, 0, 0.6643], ["Se", "2c", 0, 0, 0.5], ["Se", "4i", 0.3333, 0, 0.1676]]}}, "notes_on_the_results": {"notes": ["Through its 2 P and 3 Se, Sc1 shares edges with 8 Sc, and corners with 9 Sc (Sc–P/Se–Sc 88 to 180°). Through its 3 P and 3 Se, Sc2 shares edges with 12 Sc, and corners with 6 Sc (Sc–P/Se–Sc 179 to 180°). Through its 1 P and 3 Se, Sc3 shares edges with 5 Sc, and corners with 10 Sc (Sc–P/Se–Sc 87 to 180°). That count leaves out Pt.", "The formation energy is relative to hcp Sc (ferromagnetic in r²SCAN, unlike the real metal; the moments lower that metal by about 40 meV per Sc atom), fcc Pt, black P (measured enthalpies usually start from red P or else from white P, which lies higher) and trigonal Se.", "The ScPt in the mixture lies 15 meV per atom below a measured form, which is in space group Pm-3m (COD 1523662).", "No lower state came from starting with parallel or opposed spins."]}, "run_times": {"relaxation_and_ground_state": ["The learned potential PET-MAD, first guess at the structure, which DFT may not use (12 atoms): 14 s on 4 vCPUs (AMD EPYC).", "r²SCAN single point, 4 runs (12 atoms): from 15 s (135 k-points, light settings) to 20 s (192 k-points, light settings) on 4 vCPUs (AMD EPYC), summing to 69 s.", "r²SCAN single point, 9 runs: from 9 s (12 atoms, 135 k-points, spin-polarised, light settings) to 35 s (24 atoms, 96 k-points, spin-polarised, light settings) on 16 vCPUs (AMD EPYC), summing to 2.1 min.", "r²SCAN relaxation (12 atoms, 160 k-points, 5 steps): 14 s on 16 vCPUs (AMD EPYC).", "r²SCAN single point with band energies (12 atoms, 192 k-points, bands at 282 k-points): 15 s on 16 vCPUs (AMD EPYC).", "r²SCAN single point with density of states (12 atoms, 96 k-points, 768-point k-mesh for the density of states): 14 s on 16 vCPUs (AMD EPYC).", "r²SCAN+SOC single point with density of states (12 atoms, 96 k-points, 768-point k-mesh for the density of states): 59 s on 16 vCPUs (AMD EPYC).", "Together these used 67 vCPU-minutes."]}}